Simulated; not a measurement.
{"formula": "KRuO4", "space_group": "I4_1/a", "property": "a calculation that gave no result", "of": {"calculation": "magnetocrystalline anisotropy", "settings": {"functional": "r2SCAN", "self-consistent": false}}, "method": {"name": "magnetocrystalline anisotropy, for the crystal as relaxed in r²SCAN", "program": "dft"}, "notes": ["The remaining notes are on the crystal's structure and ground state.", "r²SCAN can choose the wrong magnetic order, or give one to a crystal that really has none."], "caution": "The crystal's structure or ground state is in some doubt; see the notes after the results.", "structure": {"origin_choice": 2, "cell": {"a": 5.652, "c": 12.607}, "sites": [["K", "4a", 0, 0.25, 0.125], ["Ru", "4b", 0, 0.25, 0.625], ["O", "16f", 0.1227, 0.0248, 0.6991]], "relaxed_in": "r²SCAN", "starting_structure": "a measured one from the Crystallography Open Database"}, "ground_state": {"method": "r²SCAN", "program": "dft", "energy_above_hull_meV_per_atom": 0, "magnetic_order": "antiferromagnetic"}, "notes_on_the_results": {"notes": ["The anisotropy is not settled, since second variation couldn't be solved, and self-consistent runs alone aren't made for an order of so low a symmetry. The finest k-mesh has 75 points, with a smearing of 0.05 eV.", "The remaining notes are on the crystal's structure and ground state.", "Without a U, the gap in r²SCAN of a compound with moments on an open d shell can be several times too narrow.", "The ground state leaves out spin–orbit coupling, which is strong on Ru, and can change or remove the moments, and with them the order and any gap."]}, "run_times": {"this_calculation": ["r²SCAN single point with force-theorem magnetic anisotropy, stopped by an error (12 atoms, 75 k-points, spin-polarised): 34 s on 16 vCPUs (AMD EPYC).", "r²SCAN single point (12 atoms, 75 k-points, spin-polarised): 47 s on 4 vCPUs (AMD EPYC).", "pymatgen, Ewald sums of magnetic dipoles: 1 s on 4 vCPUs (AMD EPYC).", "Together these used 12 vCPU-minutes."]}}